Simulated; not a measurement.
{"formula": "Tl2CdFeF6", "space_group": "Immm", "property": "magnetic ground state among collinear orders", "method": {"name": "r²SCAN+U (U = 2.5 eV on Fe)", "program": "dft", "known_error": "On oxides and halides with a U in our tests, it told rightly whether a magnet has a net moment or is an antiferromagnet in 158 of 184, missed measured ordered moments by 0.3 μB on average, and gave an order to 10 of 11 that really have none. Its competing phases and elements may have used any of our builds. Put on one zero, their energies agreed within 0.13 meV per atom in nine of ten, but about one magnetic run in fifty ended in another state."}, "notes": ["The moments are spins alone, and a site's is that within a sphere whose radius is about 0.4 of its atom's shortest bond.", "The values with spin–orbit coupling rest on a further run, with no atom moved and the spins started along c. All the others leave it out.", "In our tests on five chlorides and bromides, the gap in r²SCAN with a U was up to 1.5 eV too narrow. We have tested no fluoride, whose gap may be several eV too narrow.", "With spin–orbit coupling a gap in r²SCAN+U is usually too narrow, so it needn't be nearer the real one than the gap without."], "caution": "Some of these results are doubtful; see the notes after them.", "structure": {"cell": {"a": 5.997, "b": 6.1, "c": 8.638}, "sites": [["Tl", "4i", 0, 0, 0.2507], ["Cd", "2b", 0, 0.5, 0.5], ["Fe", "2d", 0.5, 0, 0.5], ["F", "4j", 0.5, 0, 0.2561], ["F", "8n", 0.2363, 0.2561, 0]], "relaxed_in": "r²SCAN+U (U = 2.5 eV on Fe)", "starting_structure": "a calculated one from the Alexandria database"}, "values": {"magnetic_order": "antiferromagnetic", "kind_of_order_is_decided_in_this_method": true, "net_moment_μB_per_formula_unit": 0.0, "site_moments_μB": {"Fe": [3.48, -3.48]}, "with_spin_orbit": {"sizes_of_spin_moments_μB": {"Fe": 3.48}}, "without_it_on_the_same_k_points": {"sizes_of_spin_moments_μB": {"Fe": 3.48}}, "list_of_orders": [{"order": "the ground state's order (spins opposed in all of the Fe–Fe pairs at 6.00 Å, half at 6.08 Å and all at 6.10 Å)", "energy_meV_per_magnetic_atom": -3.5}, {"order": "spins opposed in none of the Fe–Fe pairs at 6.00 Å, all at 6.08 Å and none at 6.10 Å", "energy_meV_per_magnetic_atom": -3.4}, {"order": "spins opposed in none of the Fe–Fe pairs at 6.00 Å, half at 6.08 Å and all at 6.10 Å", "energy_meV_per_magnetic_atom": -2.5}, {"order": "spins opposed in all of the Fe–Fe pairs at 6.00 Å, half at 6.08 Å and none at 6.10 Å", "energy_meV_per_magnetic_atom": -2.4}, {"order": "parallel spins", "energy_meV_per_magnetic_atom": 0}]}, "ground_state": {"method": "r²SCAN+U", "program": "dft", "energy_above_hull_meV_per_atom": 0}, "notes_on_the_results": {"notes": ["By their coarse meshes of k-points, the list's energies can be several meV off.", "Spins are opposed in all of the Fe–Fe pairs at 6.00 Å and in half at 6.08 Å. The spins form alternating (110) layers, 4.3 Å apart.", "This is the lowest state found from six collinear starts. The list's distances and energies, per Fe, are from rougher runs with fewer k-points, on the structure relaxed from parallel spins. With the full k-points, and relaxed only where that promised a gain, this state lies 3.5 meV per Fe below parallel spins. Relaxing this order promised next to no gain, so its structure is the one to which the parallel start relaxed. The list leaves out the state without moments, which lies at +2133.", "The electrons with a U may settle in several states, and this is the lowest that a search found in this cell."]}}